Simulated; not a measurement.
{"formula": "ZnGa2Te4", "space_group": "I-4", "property": "point defect", "of": {"defect": "Nd on Zn's site"}, "method": {"name": "HSE06 supercell at one k-point, with the atoms held where r²SCAN+rVV10 left them after a search in PBEsol, and corrected for its size, with the 4f electrons of Nd held in the core, as many as Nd³⁺ has", "program": "VASP 6.6.1, with our DFT code for the band gap and the permittivities, and pydefect 0.10.1 for the correction", "known_error": "This sort of defect wasn't checked systematically, but donors' levels deeper than 0.1 eV were 0.3 eV from measured ones on average, and anion vacancies' 0.5 eV; any level at which the 4f shell of Nd gains or loses an electron is missing, and so is any charge that needs one."}, "notes": ["Charges from +1 to −3 were calculated, in a supercell of 56 atoms whose images lie 11.9 Å apart. There, at one mean-value k-point, away from Γ, VASP relaxed 22 defect structures with PBEsol, and then, with r²SCAN+rVV10, the best at each charge that the defect held. A relaxation stops, often at its first step in the second functional, once it is predicted to gain under 4 meV more in the first or 8 meV in the second, and that gain is counted. One that runs out of steps may have up to 50 meV left. The size correction (after Kumagai and Oba) uses a static permittivity of 11.4 to 11.9 by axis.", "The 4f electrons of Nd are held in the core, so any band edge, level or trapping that they would bring is left out.", "Only the nearest neighbours are listed, so longer bonds may be left out.", "The remaining notes are on the crystal's structure and ground state.", "The gap in r²SCAN+rVV10 is typically 20 to 30% too narrow, by our tests.", "With spin–orbit coupling a gap in r²SCAN+rVV10 is usually too narrow, so it needn't be nearer the real one than the gap without."], "values": {"host_band_gap_eV": 1.8, "stable_charges": [1, 0], "transition_levels": [{"charges": "+1/0", "above_valence_band_eV": 1.52, "below_conduction_band_eV": 0.28}]}, "structure": {"cell": {"a": 5.971, "c": 11.811}, "sites": [["Zn", "2a", 0, 0, 0], ["Ga", "2b", 0, 0, 0.5], ["Ga", "2c", 0, 0.5, 0.25], ["Te", "8g", 0.2327, 0.2645, 0.6335]], "relaxed_in": "r²SCAN+rVV10", "starting_structure": "a calculated one from the Materials Project"}, "ground_state": {"method": "r²SCAN+rVV10", "program": "our DFT code", "energy_above_hull_meV_per_atom": 0, "magnetic_order": "none"}, "notes_on_the_results": {"notes": ["VASP then ran HSE06 on five of the defect's structures and on the perfect cell, with the atoms held. Those are the states that were stable in r²SCAN or might become so, and the hybrid hasn't tested any other charge. The valence-band top is the perfect cell's highest level, moved by r²SCAN's step from its k-point to the true top, and the gap of 1.8 eV is HSE06's by our DFT code. These values leave out spin–orbit coupling, which narrows the ground state's gap by 0.27 eV.", "As the Fermi level rises through the gap, the defect's charge goes from +1 to 0. (+1/0) lies 1.52 eV above the valence-band top and 0.28 eV below the conduction-band bottom. No negative state was found to be stable in the gap (though the crossing (0/−1) lies only 0.11 eV inside the conduction band).", "Counting from the valence-band top, the study from r²SCAN+rVV10's energies, in the same gap, has (+1/0) at 1.41 eV; (0/−1) at 1.79 eV.", "At a charge of +1, it has 5 Te at 2.94 to 3.53 Å and 2 Ga at 3.37 to 3.43 Å, where Zn had 4 Te at 2.65 Å, and lies 1.5 Å off the site. At a charge of 0, with one unpaired electron and 62% of the atoms' spin on one Nd, one Ga and one Te, it has 2 Ga at 2.99 to 3.40 Å and 6 Te at 3.01 to 3.51 Å, where Zn had 4 Te at 2.65 Å (of which 1 Te is now 3.97 Å away), and lies 1.8 Å off the site."]}, "run_times": {"this_property": ["Our DFT code, r²SCAN single point, 2 runs (7 atoms): 6 s (4×4×4 k-mesh) and 13 s (200 k-points) on 4 vCPUs.", "Our DFT code, r²SCAN single point with band energies, 2 runs (7 atoms, 4×4×4 k-mesh): 8 s (bands at 27 k-points) and 18 s (bands at 62 k-points) on 4 vCPUs.", "Our DFT code, HSE06 single point with band energies (7 atoms, 75 k-points, bands at 4 k-points): 1.8 min on 16 vCPUs (AMD EPYC).", "Our DFT code, r²SCAN single point with band energies (7 atoms, 5×5×5 k-mesh, bands at 4 k-points): 9 s on 4 vCPUs (AMD EPYC).", "Our DFT code, r²SCAN DFPT Γ-point phonons, permittivity and Born charges with their ground state (7 atoms, 75 k-points, 7×7×7 k-mesh for the density and further k-points of its own for the field's response): 65 s on 16 vCPUs (AMD EPYC).", "pydefect, finite-size charge corrections, 26 runs: 2 to 3 s each on 4 vCPUs, summing to 58 s.", "Its runs, timed or not, include those on the perfect crystal, and the semilocal search for the defect's structures."]}}